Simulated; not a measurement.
{"formula": "Sr2Sn(Se4)(OH)6·6H2O", "space_group": "P-1", "property": "electric field gradients and quadrupole couplings", "method": {"name": "r²SCAN+rVV10", "program": "dft", "known_error": "In our tests on 74 crystals, 83 quadrupole couplings of various elements lay typically 10% from the measured ones, and within 25% four times in five, though small ones can be far off."}, "notes": ["The gradients are for atoms at rest. Vzz is the tensor's principal value of largest size. A coupling is the size of eQVzz/h, for the isotope's tabulated quadrupole moment Q (Stone, IAEA, INDC(NDS)-0833, 2021). A site's number counts its element's sites in the structure's order.", "Spin–orbit coupling is left out, which can move the gradients at and beside Sn. In our tests it moved some heavy elements' by next to nothing, and Bi's in Bi₂Se₃ by over half.", "Our tests had no ²H. Where water or a CH₃, NH₃ or NH₄ group turns, a measured coupling is an average, and can be far smaller."], "caution": "Some of these results are doubtful; see the notes after them.", "structure": {"cell": {"a": 5.903, "b": 8.368, "c": 9.376, "alpha": 96.87, "beta": 104.98, "gamma": 110.17}, "sites": [["Sr", "2i", 0.3358, 0.7035, 0.9626], ["Sn", "1a", 0, 0, 0], ["O", "2i", 0.1266, 0.8437, 0.1278], ["O", "2i", 0.1446, 0.6363, 0.665], ["O", "2i", 0.1592, 0.4954, 0.1374], ["O", "2i", 0.2583, 0.9888, 0.8928], ["O", "2i", 0.2895, 0.2256, 0.142], ["O", "2i", 0.3052, 0.3822, 0.8575], ["H", "2i", 0.0126, 0.3559, 0.3925], ["H", "2i", 0.1337, 0.2997, 0.8531], ["H", "2i", 0.2176, 0.9053, 0.2329], ["H", "2i", 0.2049, 0.9813, 0.7845], ["H", "2i", 0.2235, 0.3997, 0.1384], ["H", "2i", 0.2377, 0.5644, 0.2417], ["H", "2i", 0.2529, 0.6586, 0.6009], ["H", "2i", 0.3159, 0.2311, 0.2501], ["H", "2i", 0.3081, 0.3681, 0.7531], ["Se", "2i", 0.215, 0.0087, 0.5155], ["Se", "2i", 0.4105, 0.3062, 0.5212]], "relaxed_in": "r²SCAN+rVV10", "starting_structure": "a calculated one from the Materials Project"}, "values": {"sites": {"Sr": {"Vzz_1e21_V_per_m2": 3.12, "asymmetry": 0.79, "isotope": "87Sr", "quadrupole_coupling_size_MHz": 23.0, "highest_NQR_line_MHz": 3.64}, "Sn": {"Vzz_1e21_V_per_m2": -3.19, "asymmetry": 0.75}, "O1": {"Vzz_1e21_V_per_m2": 11.8, "asymmetry": 0.61, "Vzz_axis": "towards a neighbouring H", "isotope": "17O", "quadrupole_coupling_size_MHz": 7.31, "highest_NQR_line_MHz": 2.06}, "O2": {"Vzz_1e21_V_per_m2": -15.1, "asymmetry": 0.77, "Vzz_axis": "at 89° to the line to its nearest atom, an H", "isotope": "17O", "quadrupole_coupling_size_MHz": 9.38, "highest_NQR_line_MHz": 2.58}, "O3": {"Vzz_1e21_V_per_m2": -12.5, "asymmetry": 0.93, "Vzz_axis": "at 90° to the line to its nearest atom, an H", "isotope": "17O", "quadrupole_coupling_size_MHz": 7.73, "highest_NQR_line_MHz": 2.07}, "O4": {"Vzz_1e21_V_per_m2": 11.7, "asymmetry": 0.67, "Vzz_axis": "at 12° to the line to its nearest atom, an H", "isotope": "17O", "quadrupole_coupling_size_MHz": 7.22, "highest_NQR_line_MHz": 2.02}, "O5": {"Vzz_1e21_V_per_m2": 11.0, "asymmetry": 0.7, "Vzz_axis": "towards a neighbouring H", "isotope": "17O", "quadrupole_coupling_size_MHz": 6.84, "highest_NQR_line_MHz": 1.9}, "O6": {"Vzz_1e21_V_per_m2": -12.5, "asymmetry": 0.91, "Vzz_axis": "at 90° to the line to its nearest atom, an H", "isotope": "17O", "quadrupole_coupling_size_MHz": 7.73, "highest_NQR_line_MHz": 2.07}, "H1": {"Vzz_1e21_V_per_m2": 3.89, "asymmetry": 0.12, "isotope": "2H", "quadrupole_coupling_size_MHz": 0.269, "highest_NQR_line_MHz": 0.21}, "H2": {"Vzz_1e21_V_per_m2": 2.8, "asymmetry": 0.14, "isotope": "2H", "quadrupole_coupling_size_MHz": 0.194, "highest_NQR_line_MHz": 0.152}, "H3": {"Vzz_1e21_V_per_m2": 4.17, "asymmetry": 0.05, "isotope": "2H", "quadrupole_coupling_size_MHz": 0.288, "highest_NQR_line_MHz": 0.22}, "H4": {"Vzz_1e21_V_per_m2": 4.16, "asymmetry": 0.04, "isotope": "2H", "quadrupole_coupling_size_MHz": 0.288, "highest_NQR_line_MHz": 0.219}, "H5": {"Vzz_1e21_V_per_m2": 2.75, "asymmetry": 0.15, "isotope": "2H", "quadrupole_coupling_size_MHz": 0.19, "highest_NQR_line_MHz": 0.15}, "H6": {"Vzz_1e21_V_per_m2": 3.84, "asymmetry": 0.1, "isotope": "2H", "quadrupole_coupling_size_MHz": 0.265, "highest_NQR_line_MHz": 0.205}, "H7": {"Vzz_1e21_V_per_m2": 3.87, "asymmetry": 0.13, "isotope": "2H", "quadrupole_coupling_size_MHz": 0.267, "highest_NQR_line_MHz": 0.209}, "H8": {"Vzz_1e21_V_per_m2": 3.77, "asymmetry": 0.05, "isotope": "2H", "quadrupole_coupling_size_MHz": 0.261, "highest_NQR_line_MHz": 0.199}, "H9": {"Vzz_1e21_V_per_m2": 3.76, "asymmetry": 0.1, "isotope": "2H", "quadrupole_coupling_size_MHz": 0.26, "highest_NQR_line_MHz": 0.202}, "Se1": {"Vzz_1e21_V_per_m2": -64.6, "asymmetry": 0.32}, "Se2": {"Vzz_1e21_V_per_m2": 62.6, "asymmetry": 0.19}}}, "ground_state": {"method": "r²SCAN+rVV10", "program": "dft", "energy_above_hull_meV_per_atom": 0, "magnetic_order": "none"}, "notes_on_the_results": {"notes": ["By Löwdin's projections, O2's p orbital along the axis of Vzz holds 1.94 electrons, and the two across it 1.55 each on average; O3's p orbital along the axis of Vzz holds 1.89 electrons, and the two across it 1.56 each on average; O6's p orbital along the axis of Vzz holds 1.90 electrons, and the two across it 1.57 each on average. These counts move charge from anions to cations, so they compare only between sites with like neighbours, and to about 0.03 electron. In our tests such counts followed large changes of a gradient, but not always those of about 10%.", "Where the asymmetry is near 1, Vzz's sign and axis say little.", "The remaining notes are on the crystal's structure and ground state.", "At its size, the gap in r²SCAN+rVV10 is typically 20 to 40% too narrow, by our tests, and can be under half the real one."]}, "run_times": {"this_property": ["r²SCAN+rVV10 single point with electric field gradients (37 atoms, 112 k-points): 24 s on 16 vCPUs (AMD EPYC).", "r²SCAN+rVV10 single point (37 atoms, 112 k-points): 37 s on 16 vCPUs (AMD EPYC).", "Together these used 16 vCPU-minutes."]}}